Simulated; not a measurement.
{"formula": "TaCoNi4", "space_group": "F-43m", "property": "electric field gradients and quadrupole couplings", "method": {"name": "r²SCAN", "program": "our DFT code", "known_error": "In our tests on 74 crystals, none a known magnet or with a U, 83 quadrupole couplings lay typically 10% from the measured ones, but small ones can be far off, and in four salts with nearly degenerate d orbitals Fe's Mössbauer splittings were mostly 1.6 to 3 times too large."}, "notes": ["The gradients are for atoms at rest. Vzz is the tensor's principal value of largest size. A coupling is the size of eQVzz/h, for the isotope's tabulated quadrupole moment Q (Stone, IAEA, INDC(NDS)-0833, 2021).", "Spin–orbit coupling is left out, which can move the gradients at and beside Ta. In our tests it moved some heavy elements' by next to nothing, and Bi's in Bi₂Se₃ by over half.", "The gradient at Ni is less sure than the known error says. In our repeats of gradients over 0.3 × 10²¹ V/m² that passed our other checks, our DFT code's and VASP's sizes differed by over a quarter at 17 of 48 sites of Ni and 12 of 44 of Ir, against 4% of all others.", "The gradients are those of the magnetic state, whose order, uneven filling of the orbitals or slight distortion can give a site a gradient or an asymmetry that the structure's symmetry forbids. Where it makes a site's atoms differ, the largest is given. An NQR line leaves out the hyperfine field of that order, which would split it.", "The remaining notes are on the crystal's structure and ground state.", "r²SCAN puts the magnetic metals Cr, Fe and Co too low in energy beside many of their compounds, so one that has been made can seem unstable, most of all where that element is among its competing phases.", "r²SCAN can give a metal moments that are too large, or that the real one lacks, and can choose the wrong order."], "structure": {"cell": {"a": 6.546}, "sites": [["Ta", "4a", 0, 0, 0], ["Co", "4c", 0.25, 0.25, 0.25], ["Ni", "16e", 0.6242, 0.6242, 0.6242]], "relaxed_in": "r²SCAN", "starting_structure": "a calculated one from the Alexandria database"}, "values": {"sites": {"Ta": {"Vzz_1e21_V_per_m2": 0.0}, "Co": {"Vzz_1e21_V_per_m2": 0.0}, "Ni": {"Vzz_1e21_V_per_m2": -1.73, "asymmetry": 0.0, "Vzz_axis": "along ⟨111⟩", "isotope": "61Ni", "quadrupole_coupling_size_MHz": 6.77, "highest_NQR_line_MHz": 3.39}}}, "ground_state": {"method": "r²SCAN", "program": "our DFT code", "energy_above_hull_meV_per_atom": 59, "magnetic_order": "ferromagnetic"}, "notes_on_the_results": {"notes": ["Among the atoms of Ni, Vzz lies along 4 different directions.", "By Löwdin's projections, Ni's d orbitals hold 8.83 electrons, and dxy + dx²−y² − (dxz + dyz)/2 − dz² is +0.05, with z along the axis of Vzz. These counts move charge from anions to cations, so they compare only between sites with like neighbours, and to about 0.03 electron. A positive imbalance makes Vzz more positive, but uneven p orbitals, which aren't counted, often outweigh it."]}, "run_times": {"this_property": ["Our DFT code, r²SCAN single point with electric field gradients (6 atoms, 18×18×18 k-mesh, spin-polarised): 23 s on 16 vCPUs (AMD EPYC).", "Our DFT code, r²SCAN single point with electric field gradients (6 atoms, 14×14×14 k-mesh, spin-polarised): 3.0 min on 4 vCPUs (Intel Xeon).", "Our DFT code, r²SCAN single point (6 atoms, 11×11×11 k-mesh, spin-polarised): 2.0 min on 4 vCPUs (Intel Xeon).", "Together these used 26 vCPU-minutes."]}}